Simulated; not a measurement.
{"formula": "KEuPS4", "space_group": "Pnma", "property": "lattice thermal conductivity", "of": {"temperature_K": 600}, "method": {"name": "the phonons' Boltzmann equation by relaxation times, with three-phonon and isotope scattering but none by spins, and wave-like tunnelling between branches, on forces from r²SCAN+rVV10", "program": "The DFT code and phono3py 4.13, with our own scripts for the force constants", "known_error": "In our tests near 300 K, some in PBEsol, crystals that were too anharmonic for this method or had imaginary modes came out at 0.3 to 4 times the measured value."}, "notes": ["The forces are those of the ferromagnetic state that was calculated, at 0 K. Heat that the spins carry is left out, and so is their scattering of phonons. That scattering would lower the lattice's part, above all where the spins are disordered. In our test at 300 K, MnF₂, MnO and MnTe, and NiO and Fe₂O₃ with a U, came out at 0.7 to 1.4 times their measured conductivities, but Cr₂O₃ at 3.4 times.", "An element's sites are numbered in the order in which the structure lists them.", "The remaining notes are on the crystal's structure and ground state.", "r²SCAN can make the volume of a compound of divalent Eu 5% too small.", "r²SCAN puts europium's filled 4f states too high, so the real gap may be much wider than r²SCAN's.", "r²SCAN+rVV10 can choose the wrong magnetic order, or give one to a crystal that really has none."], "caution": "Some of these results are doubtful; see the notes after them.", "structure": {"cell": {"a": 16.644, "b": 6.581, "c": 6.42}, "sites": [["K", "4c", 0.2115, 0.25, 0.0181], ["Eu", "4c", 0.4782, 0.25, 0.205], ["P", "4c", 0.4022, 0.25, 0.719], ["S", "4c", 0.0232, 0.25, 0.8465], ["S", "4c", 0.3319, 0.25, 0.4606], ["S", "8d", 0.1212, 0.5012, 0.4002]], "relaxed_in": "r²SCAN+rVV10", "starting_structure": "a measured one from the Crystallography Open Database"}, "values": {"conductivity_W_per_m_K": null}, "ground_state": {"method": "r²SCAN+rVV10", "program": "dft", "energy_above_hull_meV_per_atom": 0, "magnetic_order": "ferromagnetic", "kind_of_order_is_decided_in_this_method": false}, "notes_on_the_results": {"notes": ["The conductivity isn't settled, since the fitted force constants give imaginary phonons, among them one of 18i cm⁻¹ at Γ, moving the atoms mostly along b, with 65% of its kinetic energy on S (44% on S1 and 15% on S3) and 30% on Eu, so the crystal may be unstable at 0 K in this method, though the error from the fit or the k-points can be as large in a soft mode.", "With the imaginary modes simply left out, phono3py gives 0.35 W/(m K) at 600 K, as a mean over directions, with principal values from 0.33 to 0.35. That is by relaxation times and tunnelling, and without four-phonon scattering. It may be far off, and counts as no value. In our test in DFT, five real crystals with modes of up to 110i cm⁻¹ came out at 0.3 to 1.9 times their measured conductivities.", "Its harmonic spectrum, by frozen waves, leaves it unsettled whether any mode is imaginary. The lowest came out at 11i cm⁻¹ at Γ.", "The remaining notes are on the crystal's structure and ground state.", "The magnetic order is undecided, since the lowest states are too close to rank with confidence."]}, "run_times": {"this_property": ["Drawing of randomly displaced supercells: 2 s on 4 vCPUs (AMD EPYC).", "r²SCAN+rVV10 single point, 54 runs (spin-polarised): from 34 s (84 atoms, 3 k-points) to 3.8 min (140 atoms, 8 k-points) on 16 vCPUs (AMD EPYC), summing to 70 min.", "PBEsol+U single point (28 atoms, 18 k-points, spin-polarised): 34 s on 4 vCPUs (AMD EPYC).", "PBEsol+U single point (28 atoms, 60 k-points, spin-polarised): 19 s on 16 vCPUs (AMD EPYC).", "PBEsol+U relaxation (28 atoms, 18 k-points, spin-polarised, 7 steps): 29 s on 16 vCPUs (AMD EPYC).", "PBEsol+U single point with band energies, 3 runs (28 atoms, 60 k-points, spin-polarised): from 18 s (bands at 7 k-points) to 43 s (bands at 36 k-points) on 16 vCPUs (AMD EPYC), summing to 92 s.", "PBEsol+U DFPT permittivity and Born charges with their ground state (28 atoms, 24 k-points, further k-points of its own for the field's response, spin-polarised): 3.5 min on 16 vCPUs (AMD EPYC).", "phono3py, harmonic phonons, after a fit of force constants to given forces (28 atoms, 189 q-points): 1.7 min on 16 vCPUs (AMD EPYC).", "phono3py, phonon Boltzmann transport by relaxation times with three-phonon scattering, after a fit of force constants to given forces (28 atoms, 189 q-points): 3.3 min on 16 vCPUs (AMD EPYC).", "Together these used 22 vCPU-hours."]}}